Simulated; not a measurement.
{"formula": "AlH3", "space_group": "Pnnm", "property": "orbital make-up of the electronic states", "method": {"name": "r²SCAN, with Löwdin's projections of the states", "program": "our DFT code", "known_error": "In our tests on 61 crystals, our DFT code and VASP agreed within 0.05 eV on a centre and 1 point on a share nine times in ten, but another choice of orbitals often changes a share by 10 to 60% of itself, and typically moves a centre by 0.1 eV, or by 0.3 for an early metal's d and 0.7 for a metal's p."}, "notes": ["Our DFT code projects the states on free atoms' orbitals, made orthogonal by Löwdin's method, and our own script averages over energy, so counts and shares are approximate.", "A shell's centre is the mean energy of the middle 80% of its filled states, over all its element's atoms, and its marks are the means around their 10% and 90% points. Its count includes its share of the bonds, so a formally empty shell has one too.", "Energies are from the valence-band top, and states are counted down to −12 eV, or −17 for Al 3p. A shell may have gaps between its marks, so its centre is a mean and needn't be a level. Weight in a distant band can pull a mark far out, and the centre too.", "The shares of the highest filled and the lowest empty state are means over any states that are degenerate with them. Those within 0.3 eV can differ, since a flatter band nearby can outweigh that state.", "The remaining notes are on the crystal's structure and ground state.", "A real form can lie above another if it is made at high pressure or temperature. DFT can also misrank two forms, as r²SCAN puts rutile above anatase, and hcp Co above bcc.", "The gap in r²SCAN is typically 20 to 30% too narrow, by our tests."], "caution": "Some of these results are doubtful; see the notes after them.", "values": {"filled_shells": {"Al 3p": {"electrons_per_atom": 1.6, "centre_eV": -3.43, "lower_mark_eV": -6.5, "upper_mark_eV": -1.3}, "H 1s": {"electrons_per_atom": 1.2, "centre_eV": -2.93, "lower_mark_eV": -6.9, "upper_mark_eV": -0.7}}, "shares_within_0.3_eV_of_the_valence_band_top_percent": {"H 1s": 92, "Al 3p": 5, "the rest": 3}, "shares_within_0.3_eV_of_the_conduction_band_bottom_percent": {"Al 3p": 30, "H 1s": 8, "the rest": 62}, "shares_of_the_highest_filled_state_percent": {"H 1s": 94, "Al 3p": 3, "the rest": 3}, "shares_of_the_lowest_empty_state_percent": {"Al 3p": 36, "H 1s": 4, "the rest": 60}}, "structure": {"cell": {"a": 5.383, "b": 7.342, "c": 5.753}, "sites": [["Al", "2a", 0, 0, 0], ["Al", "4g", 0.2882, 0.4138, 0], ["H", "2c", 0, 0.5, 0], ["H", "4g", 0.1768, 0.1982, 0], ["H", "4g", 0.4009, 0.6377, 0], ["H", "8h", 0.2017, 0.9148, 0.2017]], "relaxed_in": "r²SCAN", "starting_structure": "a measured one from the Crystallography Open Database"}, "ground_state": {"method": "r²SCAN", "program": "our DFT code", "energy_above_hull_meV_per_atom": 15, "magnetic_order": "none"}, "notes_on_the_results": {"notes": ["The rest of the states lies in shells that aren't named, such as most elements' outer s, or in no orbital, as between the atoms. At the conduction-band bottom it is so large that the named shells are a poor description.", "The remaining notes are on the crystal's structure and ground state.", "The crystal lies 15 meV per atom above another structure of this formula, one from the Materials Project in space group R-3c."]}, "run_times": {"this_property": ["Our DFT code, r²SCAN single point with density of states (24 atoms, 100 k-points, 880-point k-mesh for the density of states): 9 s on 16 vCPUs (AMD EPYC)."]}}